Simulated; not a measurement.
{"formula": "AgNbF6", "space_group": "R-3", "property": "relaxed structure and formation energy", "method": {"name": "r²SCAN", "program": "dft", "known_error": "On oxides and halides in our tests, it missed measured formation enthalpies by 0.07 eV per atom and volumes by 1% on average. Its competing phases and elements may have used any of our builds. Put on one zero, their energies agreed within 0.13 meV per atom in nine of ten, but about one magnetic run in fifty ended in another state."}, "notes": ["A learned potential took the relaxation's first steps, and DFT finished it. No distortion of lower symmetry was looked for, except any that an order of spins or orbitals brings, so the crystal may be unstable against one.", "The hull is built from a list of measured and predicted phases of these elements, in the same method. Most of those were relaxed by a learned potential and then loosely by DFT, which in a few left the potential's cell as it was.", "In our tests the cohesive energies of 22 transition metals missed by 0.4 eV per atom on average, and a compound carries its elements' errors in proportion.", "The formation energy is relative to fcc Ag, bcc Nb and F₂ molecules.", "r²SCAN puts Cu's and Ag's filled d levels too high, so such a compound's gap is typically 1 to 2 eV too narrow, and can close."], "structure": {"cell": {"a": 5.269, "c": 16.011}, "sites": [["Ag", "3a", 0, 0, 0], ["Nb", "3b", 0, 0, 0.5], ["F", "18f", -0.0013, 0.2936, 0.5694]], "relaxed_in": "r²SCAN", "before_relaxation": {"source": "a calculated one from the Alexandria database", "space_group": "R-3", "cell": {"a": 5.524, "c": 15.996}, "sites": [["Ag", "3a", 0, 0, 0], ["Nb", "3b", 0, 0, 0.5], ["F", "18f", 0.0133, 0.2925, 0.5706]]}}, "values": {"formation_energy_eV_per_atom": -2.854, "energy_above_hull_meV_per_atom": 5, "cohesive_energy_eV_per_atom": 4.68, "band_gap_eV": 3.01, "gap_is_direct": false, "least_direct_gap_eV": 3.09, "density_g_per_cm3": 4.07, "volume_Å3_per_atom": 16.04, "magnetic_order": "none", "dimensions_of_bonding": 3, "is_polar": false, "nearest_neighbours_Å": {"Nb–F": 1.91, "Ag–F": 2.44}, "neighbours": {"Ag": "6 F at 2.44 Å [AgF₆ octahedron, angles 84 to 96°]", "Nb": "6 F at 1.91 Å [NbF₆ octahedron]", "F": "1 Nb at 1.91 Å and 1 Ag at 2.44 Å (Nb–F–Ag 137°)"}, "lowest_mixture_of_other_formulas": [{"formula": "NbF5", "space_group": "C2/m", "share_of_atoms": 0.75, "formation_energy_eV_per_atom": -3.339, "structure_is_from": "the Materials Project"}, {"formula": "AgF", "space_group": "P6_3/mmc", "share_of_atoms": 0.25, "formation_energy_eV_per_atom": -1.159, "structure_is_from": "our own calculations"}], "energy_above_that_mixture_meV_per_atom": -60}, "notes_on_the_results": {"notes": ["Through its 6 F, Ag shares corners with 6 Nb. Through its 6 F, Nb shares corners with 6 Ag.", "The crystal lies 5 meV per atom above another structure of this formula, one from the Materials Project in space group P4_2/mcm. That structure has a formation energy of −2.860 eV per atom and 14.6 Å³ per atom, and is listed with 16 atoms in its primitive cell. On its own mesh of k-points, that structure's gap is 3.2 eV in r²SCAN.", "The AgF in the mixture lies 20 meV per atom below a measured form, which is in space group Fm-3m (COD 9008598).", "No moments survive from a start with parallel spins.", "The band gap is indirect, from the zone-boundary point k = (0.5, 0, 0.5) to the zone-boundary point k = (0, 0.5, 1). The least direct gap lies at the zone-boundary point k = (0.5, 0, 0.5). Here k is in the reciprocal axes of the conventional cell."]}, "run_times": {"relaxation_and_ground_state": ["The learned potential PET-MAD, first guess at the structure, which DFT may not use (8 atoms): 14 s on 4 vCPUs (Intel Xeon).", "r²SCAN single point, 2 runs (8 atoms): 6 s (81 k-points, spin-polarised) and 9 s (320 k-points) on 4 vCPUs (AMD EPYC).", "r²SCAN relaxation (8 atoms, 81 k-points, 6 steps): 6 s on 4 vCPUs (AMD EPYC).", "r²SCAN single point with band energies, 2 runs (8 atoms, 81 k-points): 8 s (bands at 49 k-points) and 9 s (bands at 90 k-points) on 4 vCPUs (AMD EPYC).", "Together these used 3.5 vCPU-minutes."]}}